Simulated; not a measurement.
{"formula": "AgZn3InS5", "space_group": "P1", "property": "point defect", "of": {"defect": "F on S's site", "site": ["S", "1a", 0.3932, 0.0177, 0.9891]}, "method": {"name": "HSE06 supercell at one k-point, with the atoms held where r²SCAN left them after a search in PBEsol, and corrected for its size", "program": "VASP 6.6.1, with our DFT code for the band gap and the permittivities, and pydefect 0.10.1 for the correction", "known_error": "Twenty donors' levels were 0.13 eV from measured ones on average, but the eight deeper than 0.1 eV were 0.3 off and the worst 1.2."}, "notes": ["Only the nearest neighbours are listed, so longer bonds may be left out.", "The remaining notes are on the crystal's structure and ground state.", "r²SCAN puts Cu's and Ag's filled d levels too high, so such a compound's gap is typically 0.6 to 1.1 eV too narrow, and can close."], "caution": "Some of these results are doubtful; see the notes after them.", "values": {"host_band_gap_eV": 2.41, "stable_charges": [1, -1], "transition_levels": [{"charges": "+1/-1", "above_valence_band_eV": 1.8, "below_conduction_band_eV": 0.61}]}, "structure": {"cell": {"a": 6.433, "b": 6.788, "c": 10.397, "alpha": 70.84, "beta": 89.95, "gamma": 89.91}, "sites": [["Ag", "1a", 0, 0, 0], ["Ag", "1a", 0.498, 0.5224, 0.6046], ["Zn", "1a", 0.0013, 0.1942, 0.5921], ["Zn", "1a", 0.4951, 0.9396, 0.7926], ["Zn", "1a", 0.4966, 0.3366, 0.0077], ["Zn", "1a", 0.496, 0.1272, 0.4069], ["Zn", "1a", 0.9893, 0.3921, 0.2111], ["Zn", "1a", 0.9945, 0.8012, 0.4052], ["In", "1a", 0.4966, 0.7371, 0.1987], ["In", "1a", 0.9962, 0.603, 0.803], ["S", "1a", 0.3585, 0.8151, 0.3969], ["S", "1a", 0.3602, 0.1768, 0.5982], ["S", "1a", 0.3605, 0.3867, 0.2072], ["S", "1a", 0.3802, 0.6019, 0.8181], ["S", "1a", 0.3932, 0.0177, 0.9891], ["S", "1a", 0.8579, 0.9498, 0.785], ["S", "1a", 0.8591, 0.3456, 0.0143], ["S", "1a", 0.8622, 0.1266, 0.4004], ["S", "1a", 0.8807, 0.7168, 0.2165], ["S", "1a", 0.8926, 0.5239, 0.596]], "relaxed_in": "r²SCAN", "starting_structure": "a calculated one from the Materials Project"}, "ground_state": {"method": "r²SCAN", "program": "our DFT code", "energy_above_hull_meV_per_atom": 15, "magnetic_order": "none"}, "notes_on_the_results": {"notes": ["Charges from +1 to −1 were calculated, in a supercell of 80 atoms whose images lie 12.2 Å apart. There, at one mean-value k-point, away from Γ, VASP relaxed 13 defect structures with PBEsol, and then, with r²SCAN, the best at each charge that the defect held. A relaxation stops, often at its first step in the second functional, once it is predicted to gain under 4 meV more in the first or 8 meV in the second, and that gain is counted. One that runs out of steps may have up to 50 meV left. The size correction (after Kumagai and Oba) uses a static permittivity of 8.7 to 9.1 by axis. Of three sites it is on the one that is lowest at a charge of +1, by 0.04 and 0.40 eV in PBEsol. Its other charges were started only there, and on another site its levels may differ. Of the ten sites that S has, only three were calculated.", "VASP then ran HSE06 on four of the defect's structures and on the perfect cell, with the atoms held. Those are the states that were stable in r²SCAN or might become so, and the hybrid hasn't tested any other charge. The valence-band top is the perfect cell's highest level, moved by r²SCAN's step from its k-point to the true top, and the gap of 2.4 eV is HSE06's by our DFT code.", "As the Fermi level rises through the gap, the defect's charge goes from +1 to −1. (+1/−1) lies 1.80 eV above the valence-band top and 0.61 eV below the conduction-band bottom. It takes more than one electron at once (negative U), and there the charge 0 lies 0.21 eV higher.", "Counting from the valence-band top, the study from r²SCAN's energies, in the same gap, has (+1/−1) at 1.69 eV.", "At a charge of +1, it has 1 Zn at 2.05 Å and 1 In at 2.13 Å, where S had 2 Zn at 2.33 to 2.36 Å, 1 In at 2.47 Å and 1 Ag at 2.53 Å (of which 1 Ag is now 3.20 Å away and 1 Zn is now 3.46 Å away), and lies 0.7 Å off the site. At a charge of −1, it has 2 Zn at 2.00 to 2.03 Å, where S had 2 Zn at 2.33 to 2.36 Å, 1 In at 2.47 Å and 1 Ag at 2.53 Å (of which 1 Ag is now 2.92 Å away and 1 In is now 2.81 Å away), and lies 1.0 Å off the site, and one In atom has moved 0.7 Å towards the defect's site.", "HSE06 often makes so wide a gap too narrow, by a few tenths of an eV or, in the widest, by over 2 eV, so levels may lie further from one edge or both than is given, and one just inside the true gap may be missed."]}, "run_times": {"this_property": ["Our DFT code, r²SCAN single point (20 atoms, 24 k-points): 15 s on 4 vCPUs (AMD EPYC).", "Our DFT code, HSE06 single point (20 atoms, 24 k-points): 79 s on 32 vCPUs (AMD EPYC).", "Our DFT code, r²SCAN single point with band energies (20 atoms, 54 k-points, bands at 4 k-points): 31 s on 4 vCPUs (AMD EPYC).", "Our DFT code, r²SCAN DFPT Γ-point phonons, permittivity and Born charges with their ground state (20 atoms, 36 k-points, further k-points of its own for the field's response): 11 s on one H100 GPU.", "pydefect, finite-size charge corrections, 17 runs: 2 to 3 s each on 4 vCPUs, summing to 36 s.", "Its runs, timed or not, include those on the perfect crystal, and the semilocal search for the defect's structures."]}}